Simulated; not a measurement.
{"formula": "NiSnTeO6", "space_group": "P-31c", "property": "electric field gradients and quadrupole couplings", "method": {"name": "r²SCAN+U (U = 2.4 eV on Ni)", "program": "our DFT code", "known_error": "In our tests on 74 crystals, none a known magnet or with a U, 83 quadrupole couplings lay typically 10% from the measured ones, but small ones can be far off, and in four salts with nearly degenerate d orbitals Fe's Mössbauer splittings were mostly 1.6 to 3 times too large."}, "notes": ["The gradients are for atoms at rest. Vzz is the tensor's principal value of largest size. A coupling is the size of eQVzz/h, for the isotope's tabulated quadrupole moment Q (Stone, IAEA, INDC(NDS)-0833, 2021).", "Spin–orbit coupling is left out, which can move the gradients at and beside Sn and Te. In our tests it moved some heavy elements' by next to nothing, and Bi's in Bi₂Se₃ by over half.", "The gradient at Ni is less sure than the known error says. In our repeats of gradients over 0.3 × 10²¹ V/m² that passed our other checks, our DFT code's and VASP's sizes differed by over a quarter at 17 of 48 sites of Ni and 12 of 44 of Ir, against 4% of all others.", "The gradients are those of the magnetic state, whose order, uneven filling of the orbitals or slight distortion can give a site a gradient or an asymmetry that the structure's symmetry forbids. Where it makes a site's atoms differ, the largest is given. An NQR line leaves out the hyperfine field of that order, which would split it.", "The remaining notes are on the crystal's structure and ground state.", "In our tests on oxides of divalent Mn or Ni, the gap in r²SCAN with a U was mostly too narrow, by up to 1.8 eV.", "r²SCAN+U can choose the wrong magnetic order, or give one to a crystal that really has none."], "structure": {"cell": {"a": 5.196, "c": 8.834}, "sites": [["Ni", "2b", 0, 0, 0], ["Sn", "2c", "1/3", "2/3", 0.25], ["Te", "2d", "2/3", "1/3", 0.25], ["O", "12i", -0.0189, 0.3392, 0.13]], "relaxed_in": "r²SCAN+U (U = 2.4 eV on Ni)", "starting_structure": "a guess, made by putting other elements into a known structure and scaling its cell"}, "values": {"sites": {"Ni": {"Vzz_1e21_V_per_m2": -0.32, "asymmetry": 0.0, "isotope": "61Ni", "quadrupole_coupling_size_MHz": 1.27, "highest_NQR_line_MHz": 0.636}, "Sn": {"Vzz_1e21_V_per_m2": 7.97, "asymmetry": 0.0}, "Te": {"Vzz_1e21_V_per_m2": 4.23, "asymmetry": 0.0}, "O": {"Vzz_1e21_V_per_m2": -12.1, "asymmetry": 0.69, "Vzz_axis": "at 85° to its shortest bond (to Te)", "isotope": "17O", "quadrupole_coupling_size_MHz": 7.46, "highest_NQR_line_MHz": 2.08}}}, "ground_state": {"method": "r²SCAN+U", "program": "our DFT code", "energy_above_hull_meV_per_atom": 94, "magnetic_order": "antiferromagnetic"}, "notes_on_the_results": {"notes": ["By Löwdin's projections, O's p orbital along the axis of Vzz holds 1.88 electrons, and the two across it 1.60 each on average. These counts move charge from anions to cations, so they compare only between sites with like neighbours, and to about 0.03 electron. In our tests such counts followed large changes of a gradient, but not always those of about 10%.", "The remaining notes are on the crystal's structure and ground state.", "The crystal lies 94 meV per atom above another structure of this formula, one built by analogy with a form of NiPtTeO₆, in space group P4_2nm."]}, "run_times": {"this_property": ["Our DFT code, r²SCAN+U single point with electric field gradients (18 atoms, 245 k-points, spin-polarised): 18 s on 16 vCPUs (AMD EPYC).", "Our DFT code, r²SCAN+U single point (18 atoms, 245 k-points, spin-polarised): 26 s on 16 vCPUs (AMD EPYC).", "Together these used 12 vCPU-minutes."]}}